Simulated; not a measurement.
{"formula": "Sr3ZnPtO6", "space_group": "R-3c", "property": "elastic stiffness", "method": {"name": "r²SCAN, from the stresses under strains of about 1% with the atoms relaxed, at 0 K", "program": "dft", "known_error": "In our tests of r²SCAN on semiconductors and insulators without moments, the bulk modulus was typically 6% from the measured one (167 crystals), and the shear modulus 4%, mostly too high (57)."}, "notes": ["The constants are the independent ones, in Voigt's notation, with x along a and y in the plane of a and b.", "The first three moduli are a polycrystal's, as Hill's means of Reuss's and Voigt's bounds, and they give the sound speeds and the Debye temperature. The hydrostatic bulk modulus is a single crystal's, in the limit of zero pressure. The minimum conductivity is Cahill's estimate of what vibrations alone would carry in the same solid fully disordered, at high temperature, and isn't the crystal's.", "An elastically stable crystal can still have unstable vibrations.", "The values leave out spin–orbit coupling.", "The remaining notes are on the crystal's structure and ground state.", "In our tests on compounds of Rh, Ir, Pd, Pt or Au with oxygen or a halogen, the gap in r²SCAN was typically 30 to 50% narrower than HSE06's, which may itself be too wide."], "structure": {"cell": {"a": 9.602, "c": 11.245}, "sites": [["Sr", "18e", 0.3644, 0, 0.25], ["Zn", "6a", 0, 0, 0.25], ["Pt", "6b", 0, 0, 0], ["O", "36f", 0.0202, 0.1727, 0.3861]], "relaxed_in": "r²SCAN", "starting_structure": "a measured one from the Crystallography Open Database"}, "values": {"bulk_modulus_GPa": 121, "shear_modulus_GPa": 60.0, "young_modulus_GPa": 154, "poisson_ratio": 0.29, "elastically_stable": true, "elastic_constants_GPa": {"C11": 203, "C12": 81.8, "C13": 69.4, "C33": 246, "C44": 50.6, "C14": 1.9}, "density_g_per_cm3": 6.87, "hydrostatic_bulk_modulus_GPa": 121, "bulk_modulus_bounds_GPa": [121, 121], "shear_modulus_bounds_GPa": [59.0, 61.0], "universal_anisotropy_index": 0.18, "bulk_over_shear_modulus": 2.02, "young_moduli_along_x_y_z_GPa": [162, 162, 212], "linear_compressibilities_along_x_y_z_per_TPa": [2.93, 2.93, 2.41], "longitudinal_sound_speed_km_per_s": 5.41, "transverse_sound_speed_km_per_s": 2.95, "mean_sound_speed_km_per_s": 3.29, "debye_temperature_K": 411, "minimum_lattice_thermal_conductivity_W_per_m_K": 1.1}, "measured": ["The measured Debye temperature is 396 K, from the low-temperature heat capacity (McClarty et al., arXiv:1610.00038, 2016).", "Measured: Debye temperature 396 K (powder, calorimetric, low-temperature heat capacity fit)."], "ground_state": {"method": "r²SCAN", "program": "dft", "energy_above_hull_meV_per_atom": 0, "magnetic_order": "none"}, "run_times": {"this_property": ["r²SCAN relaxation in a fixed cell for the elastic constants, 5 runs (22 atoms, 80 k-points): from 8 s (2 steps) to 21 s (5 steps) on 16 vCPUs (AMD EPYC), summing to 83 s."]}}